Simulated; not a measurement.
{"material": "amorphous Al₈₆Zr₁₄ oxide", "family": "amorphous high-κ oxides", "design": {"base": "Al", "second": "Zr", "second_percent": 14, "third": null, "third_percent": 0, "fourth": null, "fourth_percent": 0, "nitrogen": 0}, "nominal_atomic_percent": {"Al": 33.46, "O": 61.09, "Zr": 5.45}, "method": "One cell of this glass, which learned potentials quenched from the melt and DFT then relaxed. One cell's values scatter about the glass's. Springs kept the hot anions from pairing. So fast a quench leaves more disorder than a real glass has, and the composition may really crystallise or unmix. VASP then calculated the cells in r²SCAN+rVV10 at one k-point, without spin. A cell counts as relaxed if no force is over 0.15 eV/Å. A learned potential proposes how the ions follow a strain or a field, and directions in which it slides are pinned. That can leave one cell's modulus a fifth too high. The moduli are Voigt's averages, an upper bound. Neighbours are counted within 1.32 times the cation's usual distance to its three nearest anions, and their means are over the cations. The mean bond length averages each kind of bond's median. The formation energy is from the elements' crystals and molecules, whose runs had their own cutoff and k-meshes, with no correction. The electrons' responses are plain r²SCAN's. The spectrum is of independent electrons on a finer mesh, with the empty bands raised by HSE06's shift. Tauc's line is fitted where α is 30,000 to 200,000 per cm, and no gap is given where it ends well below the cells' lowest transitions. The index is at 633 nm, from ε∞ in a finite field, with that spectrum's dispersion.", "check_against_measurements": {"summary": "Against measurements on dense films and bulk glasses of oxides and oxynitrides, this method's mean error, and its root-mean-square error in a change, were: density 1% low and 5% (45 cases); Young's modulus 18% low and 21% (29 cases); index 1% high and 3% (34 cases); dielectric constant κ 3% low and 37% (76 cases); Tauc gap 13% low and 23% (31 cases, and 1 with no value). Over amorphous materials of all sorts, they were 1% high and 2% for 50 bond lengths, and 1% high and 13% for 53 coordination numbers. No formation energy or thermal conductivity was compared.", "properties": {"density": {"bar": "met", "least_change_taken_as_resolved": "12%"}, "Young's modulus": {"bar": "missed, with an error in a change of 21% (23% among films), against a bar of 11% and 64% for predicting no change", "least_change_taken_as_resolved": "26%"}, "refractive index": {"bar": "missed, with an error in a change of 4.1% among films, against a bar of 3.5% and 19% for predicting no change", "least_change_taken_as_resolved": "7%"}, "dielectric constant κ": {"bar": "missed, with an error in a change of 37% (45% among films), against a bar of 15% and 90% for predicting no change", "least_change_taken_as_resolved": "57%"}, "Tauc gap": {"bar": "missed, with an error in a change of 23%, against a bar of 9% and 39% for predicting no change", "least_change_taken_as_resolved": "26%"}, "mean bond length": {"bar": "missed, with an error in a change of 2.7% among films, against a bar of 2% and 22% for predicting no change", "least_change_taken_as_resolved": "4%"}, "mean coordination number": {"bar": "missed, with an error in a change of 13% (15% among films), against a bar of 10% and 69% for predicting no change", "least_change_taken_as_resolved": "17%"}}}, "atoms_in_the_cell": {"Al": 34, "O": 63, "Zr": 6}, "density_g_per_cm3": 3.611, "youngs_modulus_gpa": 147.537, "mean_coordination": 4.925, "mean_bond_length_angstrom": 1.869, "formation_energy_ev_per_atom": -3.297, "bulk_modulus_gpa": 128.234, "shear_modulus_gpa": 56.388, "failures": [], "structure_from_the_learned_potential": {"cubic_cell_side_angstrom": 10.438, "positions_angstrom": {"Al": [[4.596, 1.703, 9.399], [6.134, 0.256, 7.352], [9.208, 7.04, 0.371], [7.982, 6.554, 3.517], [7.869, 1.712, 9.804], [3.486, 1.475, 6.849], [1.409, 2.026, 9.044], [5.151, 7.726, 1.281], [0.236, 10.306, 7.255], [7.409, 6.299, 8.939], [4.218, 5.274, 5.899], [7.682, 9.466, 5.48], [0.807, 9.5, 10.212], [7.046, 2.159, 4.873], [2.818, 9.22, 6.192], [8.665, 1.31, 2.016], [2.739, 4.331, 7.994], [9.946, 3.082, 7.499], [4.972, 5.117, 2.616], [3.519, 9.02, 9.146], [1.407, 6.387, 5.695], [1.919, 6.693, 10.212], [5.358, 7.641, 4.126], [5.345, 7.835, 7.147], [6.963, 4.106, 0.495], [10.056, 8.127, 5.318], [1.809, 5.27, 2.642], [4.662, 0.088, 4.31], [3.08, 3.297, 4.154], [9.468, 8.76, 2.429], [8.555, 9.576, 9.52], [4.746, 6.071, 9.72], [6.607, 9.926, 2.402], [8.741, 5.1, 5.92]], "O": [[4.175, 7.847, 10.283], [3.24, 9.321, 4.459], [8.289, 7.867, 4.725], [0.162, 1.533, 7.825], [3.044, 5.514, 9.389], [2.023, 0.16, 6.935], [6.207, 2.491, 9.921], [0.017, 1.78, 2.441], [6.851, 1.109, 1.658], [8.836, 7.116, 2.134], [4.536, 10.437, 8.937], [9.49, 9.634, 6.08], [7.399, 0.289, 8.726], [4.221, 7.649, 2.791], [5.788, 6.976, 8.546], [7.89, 5.478, 7.442], [4.447, 4.539, 4.362], [7.088, 3.627, 5.868], [1.065, 2.779, 0.192], [3.033, 2.737, 5.806], [8.299, 2.251, 3.633], [6.146, 9.262, 4.245], [10.098, 6.364, 5.895], [8.663, 5.085, 4.12], [3.065, 2.473, 8.449], [6.602, 8.976, 6.867], [8.446, 3.008, 0.755], [8.255, 5.463, 0.057], [1.907, 8.318, 9.524], [6.268, 6.317, 3.407], [0.866, 3.887, 8.386], [10.155, 9.545, 8.743], [3.082, 1.827, 3.106], [1.952, 6.466, 4.022], [0.149, 4.662, 1.975], [3.776, 1.856, 0.541], [5.482, 1.747, 4.161], [0.213, 6.151, 10.087], [5.252, 5.984, 1.008], [6.078, 3.82, 2.011], [6.188, 4.873, 9.467], [1.972, 6.752, 1.532], [4.956, 6.91, 5.689], [4.821, 10.37, 2.497], [9.978, 8.68, 0.721], [1.737, 0.517, 9.899], [3.318, 4.409, 2.271], [2.536, 5.425, 6.561], [1.439, 3.962, 3.995], [7.257, 0.745, 5.918], [4.474, 0.13, 6.14], [1.711, 9.77, 1.629], [4.625, 4.526, 7.433], [5.349, 1.918, 7.611], [8.415, 10.071, 2.861], [8.211, 7.799, 9.502], [8.923, 0.551, 0.253], [9.762, 3.619, 5.884], [8.503, 3.012, 8.579], [3.718, 8.376, 7.489], [1.368, 8.147, 6.056], [0.253, 8.55, 3.664], [6.613, 8.582, 1.347]], "Zr": [[9.959, 3.483, 3.676], [1.868, 1.365, 1.524], [6.475, 3.652, 7.761], [10.094, 4.206, 0.079], [2.211, 8.296, 2.956], [5.073, 1.987, 2.08]]}}, "structure_relaxed_by_dft": {"cubic_cell_side_angstrom": 10.437, "positions_angstrom": {"Al": [[4.597, 1.705, 9.402], [6.136, 0.262, 7.35], [9.205, 7.041, 0.373], [7.972, 6.555, 3.517], [7.867, 1.714, 9.814], [3.488, 1.47, 6.859], [1.408, 2.041, 9.05], [5.154, 7.717, 1.276], [0.237, 10.309, 7.258], [7.408, 6.302, 8.936], [4.223, 5.274, 5.899], [7.683, 9.467, 5.477], [0.804, 9.501, 10.216], [7.049, 2.166, 4.874], [2.822, 9.22, 6.19], [8.662, 1.313, 2.016], [2.744, 4.326, 7.984], [9.945, 3.083, 7.501], [4.971, 5.114, 2.622], [3.525, 9.011, 9.147], [1.404, 6.384, 5.694], [1.918, 6.69, 10.201], [5.347, 7.651, 4.124], [5.344, 7.835, 7.143], [6.963, 4.11, 0.502], [10.057, 8.128, 5.318], [1.808, 5.259, 2.637], [4.662, 0.085, 4.312], [3.078, 3.289, 4.165], [9.464, 8.759, 2.432], [8.551, 9.58, 9.519], [4.75, 6.063, 9.716], [6.602, 9.932, 2.393], [8.735, 5.097, 5.915]], "O": [[4.189, 7.836, 10.272], [3.254, 9.3, 4.459], [8.289, 7.871, 4.722], [0.163, 1.536, 7.833], [3.044, 5.51, 9.383], [2.024, 0.164, 6.934], [6.207, 2.5, 9.908], [0.014, 1.776, 2.439], [6.849, 1.117, 1.649], [8.833, 7.112, 2.135], [4.527, 10.437, 8.937], [9.493, 9.641, 6.076], [7.392, 0.296, 8.729], [4.22, 7.638, 2.783], [5.787, 6.963, 8.531], [7.89, 5.474, 7.441], [4.445, 4.532, 4.364], [7.098, 3.627, 5.874], [1.074, 2.792, 0.2], [3.035, 2.743, 5.824], [8.295, 2.256, 3.63], [6.15, 9.267, 4.24], [10.094, 6.363, 5.892], [8.652, 5.086, 4.115], [3.066, 2.478, 8.459], [6.598, 8.98, 6.864], [8.446, 3.012, 0.76], [8.254, 5.466, 0.057], [1.911, 8.321, 9.529], [6.257, 6.323, 3.409], [0.874, 3.883, 8.388], [10.152, 9.545, 8.743], [3.09, 1.822, 3.117], [1.944, 6.458, 4.015], [0.148, 4.665, 1.974], [3.781, 1.854, 0.542], [5.487, 1.741, 4.166], [0.21, 6.152, 10.081], [5.249, 5.971, 1.008], [6.085, 3.819, 2.021], [6.198, 4.875, 9.468], [1.975, 6.739, 1.523], [4.953, 6.912, 5.686], [4.815, 10.372, 2.495], [9.977, 8.675, 0.724], [1.716, 0.532, 9.911], [3.322, 4.4, 2.267], [2.54, 5.425, 6.555], [1.441, 3.953, 3.995], [7.257, 0.746, 5.914], [4.471, 0.127, 6.141], [1.704, 9.764, 1.625], [4.629, 4.522, 7.432], [5.34, 1.916, 7.61], [8.408, 10.072, 2.858], [8.207, 7.801, 9.497], [8.926, 0.553, 0.253], [9.765, 3.618, 5.883], [8.511, 3.014, 8.588], [3.716, 8.374, 7.488], [1.37, 8.146, 6.053], [0.251, 8.549, 3.663], [6.61, 8.583, 1.34]], "Zr": [[9.955, 3.484, 3.67], [1.867, 1.367, 1.524], [6.476, 3.654, 7.768], [10.093, 4.21, 0.068], [2.208, 8.283, 2.949], [5.067, 1.996, 2.09]]}}, "run_times": ["melt and quench on the learned potential PET-MAD-S 1.6 (with VASP's single points, to correct its pressure), 6 runs (100 to 103 atoms): 6,042 to 8,770 s each on 4 vCPUs (AMD EPYC).", "r²SCAN+rVV10 relaxation in VASP, 6 runs (100 to 103 atoms): 243 to 578 s each on 16 vCPUs (AMD EPYC).", "r²SCAN response to a field in VASP, 4 runs (100 to 103 atoms): 637 to 1,325 s each on 16 vCPUs (AMD EPYC, Intel Xeon).", "r²SCAN+rVV10 force constants in VASP, 4 runs (100 to 103 atoms): 499 to 830 s each on 16 vCPUs (AMD EPYC).", "r²SCAN+rVV10 elastic constants in VASP, 6 runs (100 to 103 atoms): 565 to 1,169 s each on 16 vCPUs (AMD EPYC).", "HSE06 levels in VASP, 4 runs (100 to 103 atoms): 94 to 162 s each on 16 vCPUs (AMD EPYC, Intel Xeon).", "r²SCAN optical spectrum in VASP, 4 runs (100 to 103 atoms): 427 to 541 s each on 16 vCPUs (AMD EPYC)."]}